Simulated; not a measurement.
{"series": "Loss of L from AlH3L as a neutral molecule, in the gas", "what_changes": "the ligand L", "about": "These values are gathered from the members' own records, and the series may have further members that aren't given here. A pair of members is compared in the methods that have both. The methods disagree on it if two put it in opposite orders, each by more than any stated margin, and it's otherwise too close to tell if one is within that margin. Signs are counted likewise. A percentage is null where the mean size is within the margin. Agreement between methods doesn't show that they're right.", "quantities": [{"quantity": "the reaction's enthalpy at 298 K, in kJ/mol", "methods_and_checks": ["Single points, in Gaussian bases, on PBE0-D3(BJ) structures, with shared vibrational and spin–orbit terms. CCSD(T) is in a triple-zeta basis, with MP2's correction to quadruple zeta. A member may never have been made. The check that follows covers only the members that are marked as within it. On 25 measured binding enthalpies of neutral ligands (mostly CO on transition metals, and amines and ethers on group 13), ωB97M-V is off by a mean of 13 kJ/mol (12%), and misses the marks that were set beforehand."], "members": [{"member": "AlH3(C2H4) (L = C2H4, ethylene)", "note": "It's within the check.", "ωB97M-V": 45.2, "PBE0-D3(BJ)": 52.1, "r²SCAN-D4": 53.0, "ωB97M(2)": 42.0, "CCSD(T)": 40.0}, {"member": "AlH3(CO) (L = CO, carbonyl)", "note": "It's within the check.", "ωB97M-V": 40.8, "PBE0-D3(BJ)": 55.3, "r²SCAN-D4": 60.3, "ωB97M(2)": 41.2, "CCSD(T)": 39.5}, {"member": "AlH3(PH3) (L = PH3, phosphine)", "note": "It's within the check.", "ωB97M-V": 54.6, "PBE0-D3(BJ)": 68.1, "r²SCAN-D4": 67.0, "ωB97M(2)": 55.1, "CCSD(T)": 55.3}, {"member": "AlH3(PMe3) (L = PMe3, trimethylphosphine)", "note": "It's within the check.", "ωB97M-V": 105.4, "PBE0-D3(BJ)": 122.3, "r²SCAN-D4": 121.5, "ωB97M(2)": 105.2, "CCSD(T)": 105.0}, {"member": "AlH3(AsH3) (L = AsH3, arsine)", "note": "It's within the check.", "ωB97M-V": 43.1, "PBE0-D3(BJ)": 53.9, "r²SCAN-D4": 51.0, "ωB97M(2)": 43.8, "CCSD(T)": 42.9}, {"member": "AlH3(NH3) (L = NH3, ammine)", "note": "It's within the check.", "ωB97M-V": 112.7, "PBE0-D3(BJ)": 117.7, "r²SCAN-D4": 120.1, "ωB97M(2)": 112.9, "CCSD(T)": 113.0}, {"member": "AlH3(NH2Me) (L = NH2Me, methylamine)", "note": "It's within the check.", "ωB97M-V": 127.3, "PBE0-D3(BJ)": 131.4, "r²SCAN-D4": 134.1, "ωB97M(2)": 127.8, "CCSD(T)": 128.3}, {"member": "AlH3(NHMe2) (L = NHMe2, dimethylamine)", "note": "It's within the check.", "ωB97M-V": 134.3, "PBE0-D3(BJ)": 136.6, "r²SCAN-D4": 139.4, "ωB97M(2)": 135.1, "CCSD(T)": 136.2}, {"member": "AlH3(NMe3) (L = NMe3, trimethylamine)", "note": "It's within the check.", "ωB97M-V": 136.2, "PBE0-D3(BJ)": 136.3, "r²SCAN-D4": 139.1, "ωB97M(2)": 137.0, "CCSD(T)": 138.4}, {"member": "AlH3(NEtMe2) (L = NEtMe2, ethyldimethylamine)", "note": "It's within the check.", "ωB97M-V": 134.0, "PBE0-D3(BJ)": 134.5, "r²SCAN-D4": 136.6, "ωB97M(2)": 133.9, "CCSD(T)": 135.3}, {"member": "AlH3(py) (L = py, pyridine)", "note": "It's within the check.", "ωB97M-V": 124.2, "PBE0-D3(BJ)": 128.9, "r²SCAN-D4": 131.8, "ωB97M(2)": 124.9, "CCSD(T)": 125.2}, {"member": "AlH3(NCMe) (L = NCMe, acetonitrile)", "note": "It's within the check. ", "ωB97M-V": 84.1, "PBE0-D3(BJ)": 91.2, "r²SCAN-D4": 95.6, "ωB97M(2)": 83.7, "CCSD(T)": 83.9}, {"member": "AlH3(OH2) (L = OH2, aqua)", "note": "It's within the check.", "ωB97M-V": 76.9, "PBE0-D3(BJ)": 78.0, "r²SCAN-D4": 82.2, "ωB97M(2)": 75.4, "CCSD(T)": 75.7}, {"member": "AlH3(OMe2) (L = OMe2, dimethyl ether)", "note": "It's within the check.", "ωB97M-V": 97.5, "PBE0-D3(BJ)": 95.5, "r²SCAN-D4": 100.1, "ωB97M(2)": 97.1, "CCSD(T)": 99.0}, {"member": "AlH3(thf) (L = thf, tetrahydrofuran)", "note": "It's within the check.", "ωB97M-V": 108.4, "PBE0-D3(BJ)": 106.7, "r²SCAN-D4": 112.2, "ωB97M(2)": 107.5, "CCSD(T)": 109.1}, {"member": "AlH3(SMe2) (L = SMe2, dimethyl sulfide)", "note": "It's within the check.", "ωB97M-V": 88.1, "PBE0-D3(BJ)": 97.1, "r²SCAN-D4": 98.0, "ωB97M(2)": 87.0, "CCSD(T)": 86.9}], "agreement": {"margin": 4.0, "all methods": {"on_each_member's_sign": {"agree": 16, "disagree": 0}, "on_each_pair's_order": {"agree": 107, "disagree": 3, "too_close_to_tell": 10}}, "PBE0-D3(BJ) against ωB97M-V": {"on_each_member's_sign": {"agree": 16, "disagree": 0}, "on_each_pair's_order": {"agree": 108, "disagree": 1, "too_close_to_tell": 11}, "mean_difference": 5.8, "mean_absolute_difference_as_percent_of_the_mean_size": 6.6, "mean_absolute_difference_in_changes_between_members_as_percent_of_their_mean_size": 17.2}, "r²SCAN-D4 against ωB97M-V": {"on_each_member's_sign": {"agree": 16, "disagree": 0}, "on_each_pair's_order": {"agree": 108, "disagree": 1, "too_close_to_tell": 11}, "mean_difference": 8.07, "mean_absolute_difference_as_percent_of_the_mean_size": 8.5, "mean_absolute_difference_in_changes_between_members_as_percent_of_their_mean_size": 13.6}, "ωB97M(2) against ωB97M-V": {"on_each_member's_sign": {"agree": 16, "disagree": 0}, "on_each_pair's_order": {"agree": 111, "disagree": 0, "too_close_to_tell": 9}, "mean_difference": -0.2, "mean_absolute_difference_as_percent_of_the_mean_size": 0.8, "mean_absolute_difference_in_changes_between_members_as_percent_of_their_mean_size": 2.9}, "CCSD(T) against ωB97M-V": {"on_each_member's_sign": {"agree": 16, "disagree": 0}, "on_each_pair's_order": {"agree": 110, "disagree": 0, "too_close_to_tell": 10}, "mean_difference": 0.0563, "mean_absolute_difference_as_percent_of_the_mean_size": 1.3, "mean_absolute_difference_in_changes_between_members_as_percent_of_their_mean_size": 4.7}}}, {"quantity": "the length of the bond that breaks, in Å", "methods_and_checks": ["Relaxed in PBE0-D3(BJ), in the DFT code. On 33 measured gas-phase bond lengths, PBE0-D3(BJ) is off by a mean of 0.009 Å (0.5%), and passes the marks that were set beforehand."], "members": [{"member": "AlH3(CO) (L = CO, carbonyl)", "PBE0-D3(BJ)": 2.149}, {"member": "AlH3(PH3) (L = PH3, phosphine)", "PBE0-D3(BJ)": 2.515}, {"member": "AlH3(PMe3) (L = PMe3, trimethylphosphine)", "PBE0-D3(BJ)": 2.445}, {"member": "AlH3(AsH3) (L = AsH3, arsine)", "PBE0-D3(BJ)": 2.627}, {"member": "AlH3(NH3) (L = NH3, ammine)", "PBE0-D3(BJ)": 2.06}, {"member": "AlH3(NH2Me) (L = NH2Me, methylamine)", "PBE0-D3(BJ)": 2.045}, {"member": "AlH3(NHMe2) (L = NHMe2, dimethylamine)", "PBE0-D3(BJ)": 2.043}, {"member": "AlH3(NMe3) (L = NMe3, trimethylamine)", "PBE0-D3(BJ)": 2.051}, {"member": "AlH3(NEtMe2) (L = NEtMe2, ethyldimethylamine)", "PBE0-D3(BJ)": 2.06}, {"member": "AlH3(py) (L = py, pyridine)", "PBE0-D3(BJ)": 2.032}, {"member": "AlH3(NCMe) (L = NCMe, acetonitrile)", "PBE0-D3(BJ)": 2.025}, {"member": "AlH3(OH2) (L = OH2, aqua)", "PBE0-D3(BJ)": 2.033}, {"member": "AlH3(OMe2) (L = OMe2, dimethyl ether)", "PBE0-D3(BJ)": 1.982}, {"member": "AlH3(thf) (L = thf, tetrahydrofuran)", "PBE0-D3(BJ)": 1.959}, {"member": "AlH3(SMe2) (L = SMe2, dimethyl sulfide)", "PBE0-D3(BJ)": 2.438}]}]}